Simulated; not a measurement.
{"material": "amorphous SiO₂/largely crystalline HfO₂ with an oxide layer of 50% La and 50% Na, at 10.9×10¹⁴ cations/cm²", "family": "thinner and thicker dipole layers between amorphous silica and largely crystalline hafnia", "design": {"dopant": "Na", "codopant": "La", "share": 50, "cations": 12}, "added_cations_1e14_per_cm2": {"La": 5.44, "Na": 5.44}, "method": "Learned potentials made this structure. NEP89 quenched the two films, and PET-MAD relaxed them, and then, with every mass set to 25 u, melted the middle of the stack at 5000 K, held it at 3200 K for 4.5 ps, cooled it to 1400 K in 9 ps and then to 100 K, and relaxed it. r²SCAN at 500 eV (PAW, Γ point, dipole correction) then relaxed it for up to 12 steps, towards 0.12 eV/Å. Atoms tagged 0 stayed where the potentials put them, and those tagged 2 moved as one body. The undoped stacks' and crystalline oxides' values were calculated beforehand in the DFT code, with the same PAW files. A threshold shift is the vacuum step of a blank, which is the same stack with a layer of HfO₂, less this stack's. The blank's layer has as many cations as this one. What HSE06 adds to the blank is taken from a blank with eight. No cell was tested for whether bonds still join the silica to the hafnia.", "check_against_measurements": "At this dose the method failed its check. With La, Al and Y, mean shifts from the blank were 0.37 V off, where predicting no shift gives 0.29, though the three came out in the measured order. From the stack with no layer, which wasn't the check's zero, they were 0.20 V off. The measured values were interpolated or scaled from other doses, and the other elements and quantities are unchecked at this one. Measured with La alone, in other stacks: −55 mV for each 10¹⁴/cm² (Suarez-Segovia et al., IEEE Electron Device Letters), and −0.35 V from a cap of unknown dose (Sato et al., VLSI Symposium 2008). No measured shift was compared for Na.", "limits": "There is no silicon channel, gate metal or fixed charge, and the layer was put at the interface by hand. The potentials have no explicit long-range electrostatics. PET-MAD's energies favour large dipoles more than r²SCAN's do, so it probably exaggerates differences between layers. The slab's free faces can set its gap. The melt's height is fixed by an assumed volume for each oxide, which the added thickness mostly repeats.", "note": "This is one small glass. Its step scatters from glass to glass by 0.6 to 1.2 V, depending on the layer, so only the mean of many is a prediction. A state's shares are as the DFT code divides it among the atoms, and another division would give other shares.", "zero_of_the_shifts": "The blank only adds HfO₂ to HfO₂, which should shift nothing, yet its vacuum step lies 0.41 ± 0.05 V from that of the stack with no layer, for an unknown cause. So the zero of these shifts is unsure by about that much, and those from the blank were mostly more negative than the measured ones.", "threshold_shift_of_all_cells_V": {"mean": -1.613, "standard_error": 0.081, "cells": 126, "mean_from_the_stack_with_no_layer": -1.198}, "r2SCAN": {"vacuum_step_hafnia_less_silica_eV": -0.637, "slab_gap_eV": 4.284, "highest_filled_state_shares": {"O": 0.93, "Si": 0.0, "Hf": 0.02, "Na": 0.01, "La": 0.05}, "lowest_empty_state_shares": {"O": 0.61, "Si": 0.14, "Hf": 0.03, "Na": 0.11, "La": 0.11}, "threshold_shift_V": -1.346, "largest_force_left_eV_per_angstrom": 0.099, "dopants": {"La": {"effective_coordination_number": 5.55, "oxygen_bond_angstrom": 2.407, "share_of_its_oxygens_on_Si": 0.28, "share_of_its_oxygens_on_Hf": 0.76}, "Na": {"effective_coordination_number": 3.73, "oxygen_bond_angstrom": 2.331, "share_of_its_oxygens_on_Si": 0.5, "share_of_its_oxygens_on_Hf": 0.55}}, "Si_O_Si_bridges": 43, "oxygens_on_one_Si": 10, "O_O_bonds": 0}, "structure_from_the_learned_potentials": {"cell_angstrom": [10.5, 10.5, 30.0], "elements": "O Si O O O O O O O O O O O Si Si Si O O Si Si O O O O Si Si O Si Si O Si O Si O O O O Si O Si Si O O O Si O O O O O Si O O O O O O O Si O Si O Si O O Si Si Si Si O O O Hf O O Hf Hf O O O O O O O O O O O O Hf O O O Hf O Hf O O O O O O Hf O Hf O O Hf Hf Hf O O Hf O O O Hf Hf O O O O Hf O Hf Hf O Hf O Hf O Hf O O Hf Hf O O O Hf O O O Hf O Na La O La O O La La La Na Na O Na O O O Na O O La O O Na", "tags": "011001110001000011001101111100011001001110000010100101100001111000110011111211222221112122211112112122211122112122221122112121221122211222111212111111111111111111111111", "positions_angstrom": [[9.02, 7.674, 6.078], [8.043, 7.98, 12.186], [2.978, 7.799, 11.054], [6.569, 7.898, 8.688], [5.704, 0.952, 7.73], [2.663, 9.623, 13.068], [7.472, 6.442, 12.355], [2.56, 1.546, 9.984], [7.184, 9.766, 6.14], [5.627, 4.313, 5.512], [6.888, 3.154, 7.397], [1.525, 2.263, 12.398], [9.786, 10.264, 6.038], [10.114, 6.482, 6.416], [3.222, 9.884, 6.358], [6.782, 3.162, 5.768], [4.974, 10.317, 14.447], [1.21, 7.473, 13.112], [4.653, 4.762, 6.778], [9.652, 3.538, 6.052], [5.716, 6.092, 10.466], [0.825, 6.69, 10.395], [3.261, 10.345, 7.91], [5.738, 2.563, 9.755], [6.27, 5.444, 11.912], [1.896, 7.775, 9.792], [1.687, 9.399, 9.671], [0.67, 6.05, 13.732], [9.175, 4.836, 8.674], [6.327, 1.685, 5.278], [5.993, 0.391, 6.206], [6.839, 9.137, 12.31], [3.382, 10.091, 14.493], [0.166, 2.249, 5.911], [3.303, 5.57, 6.353], [4.0, 3.73, 15.264], [5.41, 5.811, 7.744], [2.508, 6.942, 6.77], [6.106, 1.247, 12.0], [5.618, 2.645, 11.342], [7.732, 8.878, 9.372], [2.224, 7.022, 8.363], [3.272, 8.268, 6.278], [9.987, 6.098, 8.008], [8.67, 9.215, 6.568], [1.891, 0.118, 5.737], [8.467, 8.074, 10.579], [4.352, 3.371, 7.614], [8.713, 0.617, 11.902], [10.084, 5.055, 5.606], [0.534, 0.724, 6.44], [9.879, 4.464, 10.088], [1.067, 7.062, 6.059], [2.722, 0.961, 15.045], [6.679, 3.856, 11.683], [8.748, 9.251, 8.19], [8.274, 3.358, 5.197], [9.363, 3.619, 7.636], [5.638, 2.512, 8.203], [4.056, 2.906, 11.698], [7.265, 0.117, 11.625], [1.986, 5.326, 14.376], [0.664, 5.138, 10.855], [4.597, 10.316, 5.638], [0.81, 0.624, 8.07], [6.348, 6.304, 8.943], [2.484, 2.696, 11.211], [2.672, 8.022, 12.681], [2.168, 0.381, 8.96], [7.698, 5.417, 8.938], [6.97, 10.158, 10.028], [1.95, 4.153, 10.602], [0.119, 7.77, 19.322], [9.008, 9.099, 19.15], [7.338, 3.984, 20.997], [2.042, 0.789, 24.371], [2.086, 10.197, 20.607], [0.689, 5.998, 20.089], [3.792, 7.188, 24.802], [3.791, 9.995, 24.743], [7.29, 9.996, 24.751], [7.293, 1.938, 24.801], [3.792, 4.745, 24.748], [7.239, 8.8, 21.14], [9.315, 3.706, 18.994], [3.639, 5.964, 20.617], [9.032, 4.792, 22.795], [6.064, 6.332, 19.52], [9.041, 7.513, 22.987], [9.041, 0.791, 24.373], [5.54, 10.04, 22.789], [5.674, 9.125, 18.889], [4.876, 6.619, 16.062], [5.525, 10.057, 20.685], [0.258, 8.904, 21.144], [2.042, 6.04, 24.375], [8.819, 6.6, 19.807], [5.31, 5.254, 13.156], [9.031, 10.04, 22.789], [3.998, 0.882, 20.513], [7.29, 4.747, 24.756], [5.541, 4.791, 22.794], [5.543, 0.79, 24.375], [7.459, 2.744, 16.391], [5.351, 4.897, 20.664], [3.791, 8.967, 21.176], [3.792, 1.936, 24.801], [0.293, 3.376, 23.275], [0.318, 2.282, 18.866], [2.104, 4.742, 20.681], [2.039, 4.787, 22.793], [7.215, 0.823, 20.488], [3.794, 8.625, 23.272], [2.043, 2.261, 22.983], [5.542, 7.512, 22.99], [2.039, 10.036, 22.788], [4.032, 5.652, 14.62], [9.224, 4.829, 20.623], [0.29, 9.995, 24.741], [0.293, 7.188, 24.801], [2.089, 0.983, 18.888], [0.186, 0.918, 20.5], [0.292, 8.624, 23.271], [5.247, 3.75, 19.007], [7.292, 3.381, 23.278], [9.005, 10.334, 20.686], [7.293, 7.189, 24.803], [3.793, 3.376, 23.275], [0.319, 3.622, 21.183], [9.056, 1.276, 16.066], [0.294, 1.936, 24.8], [9.041, 6.042, 24.378], [5.544, 2.263, 22.989], [7.388, 7.555, 17.194], [7.31, 7.823, 19.178], [5.543, 6.041, 24.379], [9.042, 2.264, 22.987], [0.291, 4.746, 24.746], [3.869, 7.356, 13.444], [3.731, 2.311, 19.135], [3.783, 3.445, 21.132], [2.042, 7.51, 22.985], [0.582, 2.084, 16.874], [7.292, 8.63, 23.275], [3.169, 9.03, 15.721], [9.566, 2.639, 12.188], [5.396, 1.948, 15.478], [9.171, 1.157, 18.221], [1.486, 2.895, 14.782], [10.288, 10.216, 15.512], [2.083, 3.571, 18.996], [5.609, 8.872, 16.321], [9.145, 8.2, 15.662], [7.252, 2.426, 18.742], [8.566, 4.348, 15.02], [5.079, 8.563, 10.931], [9.121, 8.306, 13.269], [5.977, 5.377, 17.45], [4.855, 1.492, 17.681], [9.988, 6.066, 14.786], [1.915, 8.845, 19.168], [3.871, 7.632, 19.312], [9.679, 2.442, 14.538], [7.528, 10.399, 15.898], [1.532, 10.056, 17.003], [0.238, 7.957, 17.355], [0.247, 5.103, 12.428], [10.48, 10.177, 13.0]]}, "structure_after_r2SCAN": {"cell_angstrom": [10.5, 10.5, 30.0], "elements": "O Si O O O O O O O O O O O Si Si Si O O Si Si O O O O Si Si O Si Si O Si O Si O O O O Si O Si Si O O O Si O O O O O Si O O O O O O O Si O Si O Si O O Si Si Si Si O O O Hf O O Hf Hf O O O O O O O O O O O O Hf O O O Hf O Hf O O O O O O Hf O Hf O O Hf Hf Hf O O Hf O O O Hf Hf O O O O Hf O Hf Hf O Hf O Hf O Hf O O Hf Hf O O O Hf O O O Hf O Na La O La O O La La La Na Na O Na O O O Na O O La O O Na", "tags": "011001110001000011001101111100011001001110000010100101100001111000110011111211222221112122211112112122211122112122221122112121221122211222111212111111111111111111111111", "positions_angstrom": [[9.02, 7.674, 6.078], [8.17, 7.985, 12.122], [3.034, 7.77, 10.972], [6.569, 7.898, 8.688], [5.704, 0.952, 7.73], [2.868, 9.651, 12.88], [7.588, 6.454, 12.295], [2.59, 1.577, 9.934], [7.184, 9.766, 6.14], [5.627, 4.313, 5.512], [6.888, 3.154, 7.397], [1.552, 2.299, 12.327], [9.786, 10.264, 6.038], [10.114, 6.482, 6.416], [3.222, 9.884, 6.358], [6.782, 3.162, 5.768], [5.153, 10.426, 14.244], [1.347, 7.511, 13.094], [4.653, 4.762, 6.778], [9.652, 3.538, 6.052], [5.749, 6.086, 10.484], [0.821, 6.716, 10.37], [3.261, 10.345, 7.91], [5.768, 2.566, 9.743], [6.369, 5.448, 11.921], [1.907, 7.787, 9.78], [1.682, 9.411, 9.672], [0.792, 6.075, 13.672], [9.175, 4.836, 8.674], [6.327, 1.685, 5.278], [5.993, 0.391, 6.206], [6.972, 9.143, 12.309], [3.568, 10.177, 14.293], [0.166, 2.249, 5.911], [3.303, 5.57, 6.353], [4.141, 3.798, 15.265], [5.41, 5.811, 7.744], [2.508, 6.942, 6.77], [6.152, 1.263, 11.975], [5.66, 2.66, 11.327], [7.724, 8.884, 9.36], [2.224, 7.022, 8.363], [3.272, 8.268, 6.278], [9.987, 6.098, 8.008], [8.67, 9.215, 6.568], [1.891, 0.118, 5.737], [8.516, 8.074, 10.512], [4.352, 3.371, 7.614], [8.761, 0.667, 11.838], [10.084, 5.055, 5.606], [0.534, 0.724, 6.44], [9.908, 4.472, 10.074], [1.067, 7.062, 6.059], [2.869, 1.025, 14.838], [6.734, 3.859, 11.646], [8.748, 9.251, 8.19], [8.274, 3.358, 5.197], [9.363, 3.619, 7.636], [5.638, 2.512, 8.203], [4.093, 2.937, 11.661], [7.317, 0.134, 11.604], [2.107, 5.349, 14.304], [0.711, 5.156, 10.808], [4.597, 10.316, 5.638], [0.81, 0.624, 8.07], [6.348, 6.304, 8.943], [2.521, 2.731, 11.154], [2.796, 8.032, 12.602], [2.168, 0.381, 8.96], [7.698, 5.417, 8.938], [6.978, 10.162, 10.024], [2.003, 4.185, 10.521], [0.335, 7.685, 19.042], [9.228, 8.997, 18.812], [7.532, 3.919, 20.698], [2.246, 0.695, 24.064], [2.311, 10.1, 20.342], [0.854, 5.939, 19.915], [3.996, 7.094, 24.496], [3.995, 9.901, 24.437], [7.494, 9.903, 24.444], [7.497, 1.844, 24.495], [3.996, 4.652, 24.442], [7.46, 8.701, 20.826], [9.504, 3.684, 18.712], [3.832, 5.902, 20.296], [9.236, 4.698, 22.488], [6.284, 6.267, 19.273], [9.245, 7.42, 22.681], [9.245, 0.698, 24.067], [5.744, 9.946, 22.483], [5.88, 9.057, 18.604], [4.863, 6.705, 16.062], [5.73, 9.966, 20.404], [0.449, 8.809, 20.836], [2.246, 5.946, 24.069], [9.032, 6.5, 19.408], [5.518, 5.261, 13.244], [9.235, 9.947, 22.483], [4.228, 0.8, 20.24], [7.494, 4.654, 24.45], [5.745, 4.698, 22.488], [5.747, 0.696, 24.068], [7.634, 2.748, 16.284], [5.538, 4.841, 20.377], [4.003, 8.862, 20.876], [3.996, 1.842, 24.494], [0.497, 3.282, 22.969], [0.505, 2.239, 18.798], [2.31, 4.689, 20.392], [2.244, 4.694, 22.486], [7.39, 0.737, 20.272], [3.998, 8.532, 22.966], [2.247, 2.167, 22.677], [5.746, 7.419, 22.683], [2.243, 9.942, 22.482], [4.125, 5.705, 14.607], [9.435, 4.794, 20.329], [0.494, 9.902, 24.434], [0.497, 7.094, 24.494], [2.262, 0.939, 18.699], [0.417, 0.832, 20.362], [0.496, 8.531, 22.965], [5.411, 3.705, 18.72], [7.496, 3.287, 22.972], [9.208, 10.269, 20.335], [7.497, 7.096, 24.497], [3.997, 3.283, 22.968], [0.518, 3.503, 20.839], [9.242, 1.271, 15.984], [0.498, 1.843, 24.494], [9.245, 5.948, 24.072], [5.748, 2.17, 22.683], [7.509, 7.471, 16.896], [7.515, 7.743, 18.88], [5.747, 5.947, 24.073], [9.246, 2.171, 22.681], [0.495, 4.652, 24.44], [4.029, 7.339, 13.289], [3.912, 2.242, 18.884], [3.971, 3.368, 20.838], [2.246, 7.416, 22.679], [0.695, 2.016, 16.761], [7.496, 8.536, 22.969], [3.355, 9.092, 15.49], [9.634, 2.673, 12.162], [5.586, 2.032, 15.309], [9.354, 1.062, 18.227], [1.6, 2.929, 14.725], [10.44, 10.236, 15.349], [2.277, 3.522, 18.72], [5.773, 8.962, 16.155], [9.312, 8.204, 15.534], [7.427, 2.408, 18.61], [8.75, 4.363, 15.081], [5.162, 8.452, 11.133], [9.305, 8.311, 13.139], [6.126, 5.343, 17.19], [5.013, 1.378, 17.44], [10.106, 6.067, 14.716], [2.139, 8.772, 18.892], [4.084, 7.53, 18.914], [9.804, 2.456, 14.462], [7.71, 10.411, 15.808], [1.717, 10.033, 16.796], [0.501, 7.873, 17.083], [0.349, 5.126, 12.386], [10.56, 10.288, 12.924]]}, "run_times": ["melt and quench of 2 cells with the learned potential PET-MAD, 64 runs (168 atoms): 3,001 to 10,819 s each on 4 vCPUs (AMD EPYC, Intel Xeon).", "r²SCAN relaxation, 126 runs (168 atoms): 140 to 1,086 s each on 16 vCPUs (AMD EPYC, Intel Xeon).", "HSE06 single point, 4 runs (168 atoms): 629 to 934 s each on 16 vCPUs (AMD EPYC, Intel Xeon)."]}